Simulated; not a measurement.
{"formula": "YPdSi2", "space_group": "Cmcm", "property": "optical response and colour of a metal", "method": {"name": "r²SCAN", "program": "dft", "known_error": "In our tests on 21 metals, its reflectance near 633 nm missed the measured one by 4 percentage points in the median, but by 19 to 28 in copper, TiN and AuAl₂, and in an earlier test by 38 in VN."}, "notes": ["The spectrum is that of independent particles, without local fields or spin–orbit coupling. The free electrons' damping isn't calculated, but taken as 0.1 eV. The transitions between bands are smeared by 0.1 eV, and their lifetimes, which would smooth peaks and dips, are left out.", "A reflectance is a flat surface's at normal incidence, and the colour is that of its mirror reflection in daylight. They and ε are means over polarisations. The film is free-standing and has that mean ε, and the sunlight is AM1.5G. The sphere is far smaller than the wavelength, and a value for a range is a mean over photon energy.", "The lowest plasmon is taken as the first energy at which ε₁ rises through zero with an ε₂ under 2, or under 5 if that zero is sharp. The strongest peak of energy loss can lie far higher. Over 8 eV ε₁ often grazes zero, so the plasmon can be many eV wide, and another zero could have counted. Its energy hasn't been tested against measurement."], "caution": "The crystal's structure or ground state is in some doubt; see the notes after the results.", "values": {"unscreened_plasma_energy_of_free_electrons_eV": 4.85, "least_unscreened_plasma_energy_over_polarisations_eV": 3.9, "polarisation_of_plasmon_and_onset": "along a", "lowest_plasmon_eV": 16.58, "interband_onset_eV": null, "reflectance_percent": {"450 nm": 46, "550 nm": 51, "633 nm": 52, "650 nm": 52}, "permittivity_at_633_nm": {"ε1": -0.05, "ε2": 16}, "interband_ε2": {"0.5 eV": 46, "0.75 eV": 31, "1 eV": 27, "1.25 eV": 21, "1.5 eV": 18, "2 eV": 16, "3 eV": 12, "5 eV": 8.3}, "plasmonic_quality_−ε1/ε2_at_633_nm": 0.0, "colour_CIELAB": {"L*": 76, "a*": -2, "b*": 5, "C*": 5}, "sunlight_absorbed_by_an_opaque_piece_percent": 43, "daylight_through_a_10_nm_film_percent": 29, "width_of_hyperbolic_range_eV": 0.0, "absorption_of_a_small_sphere_in_water_um2_per_um3": {"400 to 700 nm": 17, "700 to 1350 nm": 7.0}, "mean_interband_ε2_from_800_to_2500_nm": 27}, "structure": {"cell": {"a": 4.057, "b": 17.359, "c": 4.068}, "sites": [["Y", "4c", 0, 0.0999, 0.25], ["Pd", "4c", 0, 0.3272, 0.25], ["Si", "4c", 0, 0.4645, 0.25], ["Si", "4c", 0, 0.7496, 0.25]], "relaxed_in": "r²SCAN", "starting_structure": "a calculated one from the Alexandria database"}, "ground_state": {"method": "r²SCAN", "program": "dft", "energy_above_hull_meV_per_atom": 41, "magnetic_order": "none"}, "notes_on_the_results": {"notes": ["The free electrons' plasma energy is 4.85 eV (5.3 along a, 3.9 along b and 5.2 along c). The plasmon is given for light polarised along a, where the crystal conducts best. That polarisation's ε₁ first rises through zero at 1.99 eV, but with an ε₂ of 14 that is too damped to count as a plasmon. The lowest zero that is sharp, or has little loss, is the plasmon at 16.58 eV.", "For light polarised along a, the ε₂ of the transitions between bands is already over 1 at 0.3 eV, the lowest energy that is looked at, so no onset is given. A clear window, in which it stays under 1 just above the plasmon, is looked for only where the plasmon lies under 5 eV.", "At 633 nm, by axis, ε is −0.30 + 14i along a, 7.7 + 16i along b and −7.5 + 18i along c. Depending on the polarisation, it reflects 49% along a, 45% along b and 61% along c, a contrast of 17 points by the unrounded values.", "The absorption of a small sphere of it in water has no strong, clear peak between 0.5 and 5 eV, but rises to 59 μm² per μm³ by 5 eV. The sphere's plasmon needs ε₁ near −3.5 and a small ε₂.", "From 1.40 eV to 3.94 eV, ε₁ is negative for one polarisation and positive for another, and that is the widest of several such stretches. But to count as hyperbolic it has to be larger in size than ε₂ in both, and no such range is 0.05 eV wide. Within that stretch it comes nearest at 1.88 eV, where ε is −0.73 + 15i along a, 7.9 + 15i along b and −8.5 + 19i along c.", "The remaining notes are on the crystal's structure and ground state.", "The crystal lies 41 meV per atom above another structure of this formula, one built by analogy with a form of LiCeSi₂, in space group Pnma."]}, "run_times": {"this_property": ["r²SCAN single point with independent-particle optics (8 atoms, 432 k-points, 101 bands, k·p interpolation between the k-points): 91 s on 4 vCPUs (Intel Xeon)."]}}